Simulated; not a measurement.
{"formula": "Cs4SnBr6", "space_group": "R-3c", "property": "relaxed structure and formation energy", "method": {"name": "r²SCAN+rVV10", "program": "dft", "known_error": "On compounds with a large volume per atom in our tests, it missed measured formation enthalpies by 0.06 eV per atom and volumes by 1.7% on average. Its competing phases and elements may have used one too. Put on one zero, their energies agreed within 0.13 meV per atom in nine of ten, but about one magnetic run in fifty ended in another state."}, "notes": ["A learned potential took the relaxation's first steps, and DFT finished it. No distortion of lower symmetry was looked for, except any that an order of spins or orbitals brings, so the crystal may be unstable against one.", "The values with spin–orbit coupling rest on a further run, with no atom moved. All the others leave it out.", "The hull is built from a list of measured and predicted phases of these elements, in the same method. Most of those were relaxed by a learned potential and then loosely by DFT, which in a few left the potential's cell as it was.", "A label such as Cs1 counts that element's sites, in the structure's order.", "The formation energy is relative to bcc Cs, grey Sn and solid Br₂.", "Our list of phases has no other structure of this formula, so none was compared.", "The gap of a halide in r²SCAN+rVV10 is typically 25 to 35% too narrow, by our tests."], "values": {"formation_energy_eV_per_atom": -1.742, "energy_above_hull_meV_per_atom": 0, "cohesive_energy_eV_per_atom": 3.15, "band_gap_eV": 3.55, "gap_is_direct": false, "least_direct_gap_eV": 3.58, "density_g_per_cm3": 4.11, "volume_Å3_per_atom": 41.47, "magnetic_order": "none", "formation_energy_with_spin_orbit_eV_per_atom": -1.737, "band_gap_with_spin_orbit_eV": 3.47, "least_direct_gap_with_spin_orbit_eV": 3.49, "dimensions_of_bonding": 3, "is_polar": false, "nearest_neighbours_Å": {"Sn–Br": 3.0, "Cs–Br": 3.54}, "neighbours": {"Cs1": "6 Br at 3.54 Å [distorted CsBr₆ trigonal prism]", "Cs2": "8 Br at 3.65 to 3.76 Å", "Sn": "6 Br at 3.00 Å [SnBr₆ octahedron]", "Br": "1 Sn at 3.00 Å and 5 Cs at 3.54 to 3.76 Å"}, "lowest_mixture_of_other_formulas": [{"formula": "CsBr", "space_group": "Pm-3m", "share_of_atoms": 0.636, "formation_energy_eV_per_atom": -2.06, "structure_is_from": "the Materials Project"}, {"formula": "CsSn2Br5", "space_group": "I4/mcm", "share_of_atoms": 0.364, "formation_energy_eV_per_atom": -1.18, "structure_is_from": "the Materials Project"}], "energy_above_that_mixture_meV_per_atom": -2}, "structure": {"cell": {"a": 13.548, "c": 17.217}, "sites": [["Cs", "6a", 0, 0, 0.25], ["Cs", "18e", 0.3761, 0, 0.25], ["Sn", "6b", 0, 0, 0], ["Br", "36f", 0.0288, 0.193, 0.3992]], "relaxed_in": "r²SCAN+rVV10", "before_relaxation": {"source": "a calculated one from the Materials Cloud three-dimensional crystals database, as copied in the data set Massive Atomic Diversity", "space_group": "R-3c", "cell": {"a": 13.535, "c": 17.089}, "sites": [["Cs", "6a", 0, 0, 0.25], ["Cs", "18e", 0.3769, 0, 0.25], ["Sn", "6b", 0, 0, 0], ["Br", "36f", 0.0286, 0.1918, 0.3993]]}}, "notes_on_the_results": {"notes": ["The relaxed crystal is itself among the listed phases, one built by analogy with a form of Cs₄PbBr₆.", "No moments survive from a start with parallel spins.", "The band gap is indirect, from the zone-boundary point k = (0, 0, 1.5) to Γ. The least direct gap lies at Γ. Here k is in the reciprocal axes of the conventional cell."]}, "run_times": {"relaxation_and_ground_state": ["The learned potential PET-MAD, first guess at the structure, which DFT may not use (22 atoms): 14 s on 4 vCPUs (AMD EPYC).", "r²SCAN+rVV10 single point (22 atoms, 3×3×3 k-mesh, spin-polarised): 19 s on 16 vCPUs (AMD EPYC).", "r²SCAN+rVV10 single point (22 atoms, 2×2×2 k-mesh): 17 s on 4 vCPUs (AMD EPYC).", "r²SCAN+rVV10 relaxation, 2 runs (22 atoms): 12 s (3×3×3 k-mesh, 5 steps) and 12 s (54 k-points, 2 steps) on 16 vCPUs (AMD EPYC).", "r²SCAN+rVV10 single point with band energies, 2 runs (22 atoms, 3×3×3 k-mesh): 8 s (bands at 6 k-points) and 15 s (bands at 24 k-points) on 16 vCPUs (AMD EPYC).", "r²SCAN+rVV10+SOC single point with band energies (22 atoms, 2×2×2 k-mesh, bands at 9 k-points): 23 s on 16 vCPUs (AMD EPYC).", "Together these used 26 vCPU-minutes."]}}